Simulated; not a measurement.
{"formula": "La2Ag3AuGa4", "space_group": "P-4m2", "property": "relaxed structure and formation energy", "method": {"name": "r²SCAN", "program": "dft", "known_error": "On alloys and other crystals with few anions or none in our tests, it missed measured formation enthalpies by 0.05 eV per atom and volumes by 1.5% on average. Its competing phases and elements may have used any of our builds. Put on one zero, their energies agreed within 0.13 meV per atom in nine of ten, but about one magnetic run in fifty ended in another state."}, "notes": ["A learned potential took the relaxation's first steps, and DFT finished it. No distortion of lower symmetry was looked for, except any that an order of spins or orbitals brings, so the crystal may be unstable against one.", "The values with spin–orbit coupling rest on a further run, with no atom moved. All the others leave it out.", "The hull is built from a list of measured and predicted phases of these elements, in the same method. Most of those were relaxed by a learned potential and then loosely by DFT, which in a few left the potential's cell as it was.", "In our tests the cohesive energies of 22 transition metals missed by 0.4 eV per atom on average, and a compound carries its elements' errors in proportion.", "The states at the Fermi level are averaged over about 0.1 eV.", "A label such as Ag1 counts that element's sites, in the structure's order.", "The formation energy is relative to double hcp La, fcc Ag, fcc Au and α-Ga.", "Our list of phases has no other structure of this formula, so none was compared."], "values": {"formation_energy_eV_per_atom": -0.497, "energy_above_hull_meV_per_atom": 68, "cohesive_energy_eV_per_atom": 3.62, "band_gap_eV": 0.0, "states_at_fermi_level_per_eV_per_atom": 0.59, "unenhanced_sommerfeld_coefficient_mJ_per_K2_per_mol_of_atoms": 1.4, "density_g_per_cm3": 8.49, "volume_Å3_per_atom": 21.08, "magnetic_order": "none", "formation_energy_with_spin_orbit_eV_per_atom": -0.504, "band_gap_with_spin_orbit_eV": 0.0, "states_at_fermi_level_with_spin_orbit_per_eV_per_atom": 0.59, "dimensions_of_bonding": 3, "is_polar": false, "nearest_neighbours_Å": {"Ag–Ga": 2.54, "Au–Ga": 2.63, "La–Ga": 3.39}, "neighbours": {"La": "8 Ga (4 at 3.39 and 4 at 3.47 Å), 6 Ag (4 at 3.40 and 2 at 3.47 Å) and 2 Au at 3.47 Å", "Ag1": "4 Ga at 2.63 Å, 4 Au at 3.15 Å and 4 La at 3.47 Å [distorted cuboctahedron]", "Ag2": "5 Ga (1 at 2.54 and 4 at 2.62 Å) and 4 La at 3.40 Å", "Au": "4 Ga at 2.63 Å, 4 Ag at 3.15 Å and 4 La at 3.47 Å [distorted cuboctahedron]", "Ga1 and Ga2": "4 Ag at 2.62 Å, 4 Ga at 3.15 Å and 4 La at 3.47 Å", "Ga3": "3 Ag (1 at 2.54 and 2 at 2.63 Å), 2 Au at 2.63 Å and 4 La at 3.39 Å"}, "lowest_mixture_of_other_formulas": [{"formula": "LaGa2", "space_group": "P6/mmm", "share_of_atoms": 0.375, "formation_energy_eV_per_atom": -0.819, "structure_is_from": "the Materials Project"}, {"formula": "Ag", "share_of_atoms": 0.3}, {"formula": "La2Au3Ga5", "space_group": "Ibam", "share_of_atoms": 0.25, "formation_energy_eV_per_atom": -0.757, "structure_is_from": "Alexandria"}, {"formula": "LaAuGa", "space_group": "Imm2", "share_of_atoms": 0.075, "formation_energy_eV_per_atom": -0.905, "structure_is_from": "Alexandria"}], "energy_above_that_mixture_meV_per_atom": 68}, "structure": {"cell": {"a": 4.45, "c": 10.645}, "sites": [["La", "2g", 0, 0.5, 0.2495], ["Ag", "1a", 0, 0, 0], ["Ag", "2g", 0, 0.5, 0.6305], ["Au", "1b", 0.5, 0.5, 0], ["Ga", "1c", 0.5, 0.5, 0.5], ["Ga", "1d", 0, 0, 0.5], ["Ga", "2g", 0, 0.5, 0.8691]], "relaxed_in": "r²SCAN", "before_relaxation": {"source": "a calculated one from the Alexandria database", "space_group": "P-4m2", "cell": {"a": 4.483, "c": 10.708}, "sites": [["La", "2g", 0, 0.5, 0.2472], ["Ag", "1a", 0, 0, 0], ["Ag", "2g", 0, 0.5, 0.6307], ["Au", "1b", 0.5, 0.5, 0], ["Ga", "1c", 0.5, 0.5, 0.5], ["Ga", "1d", 0, 0, 0.5], ["Ga", "2g", 0, 0.5, 0.868]]}}, "notes_on_the_results": {"notes": ["No lower state came from starting with parallel or opposed spins."]}, "run_times": {"relaxation_and_ground_state": ["The learned potential PET-MAD, first guess at the structure, which DFT may not use (10 atoms): 19 s on 4 vCPUs (Intel Xeon).", "r²SCAN single point, 9 runs: from 20 s (10 atoms, 144 k-points, light settings) to 54 s (20 atoms, 72 k-points, spin-polarised, light settings) on 4 vCPUs (Intel Xeon), summing to 5.7 min.", "r²SCAN single point, 2 runs (20 atoms, 72 k-points, spin-polarised, light settings): 27 to 35 s each on 16 vCPUs (Intel Xeon).", "r²SCAN relaxation, 2 runs (10 atoms, 5 steps): 12 s (432 k-points) and 17 s (196 k-points) on 16 vCPUs.", "r²SCAN single point with band energies (10 atoms, 256 k-points, bands at 121 k-points): 19 s on 16 vCPUs (Intel Xeon).", "r²SCAN single point with density of states (10 atoms, 147 k-points, 1,176-point k-mesh for the density of states): 16 s on 16 vCPUs (Intel Xeon).", "r²SCAN+SOC single point with density of states (10 atoms, 147 k-points, 1,176-point k-mesh for the density of states): 58 s on 16 vCPUs (Intel Xeon).", "Together these used 73 vCPU-minutes."]}}